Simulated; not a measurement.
{"formula": "EuZnGeS4", "space_group": "Fddd", "property": "Bader charges", "method": {"name": "r²SCAN, with Bader's analysis of the density", "program": "our DFT code", "known_error": "In our tests on over 100 crystals, our DFT code's and VASP's mean charges of an element differed by 0.01 e in the median, and by about 0.3 e at most, in perchlorates, where our DFT code's match a calculation with all the electrons."}, "notes": ["Sites are numbered by element in the order of the structure's list, and are given only where an element's atoms differ by 0.05 e or more.", "A Bader charge is not an oxidation state: in a salt it's usually smaller, and in an alloy it also counts how the atoms share the space.", "Our own script averages the atoms' charges, and gives any maximum of the density on a bond between two like atoms of a non-metal or metalloid to those atoms.", "Electrons between the atoms, as in an electride, count as an atom's unless the density has a maximum there.", "The remaining notes are on the crystal's structure and ground state.", "r²SCAN can make the volume of a compound of divalent Eu 5% too small.", "r²SCAN can choose the wrong magnetic order in a metal."], "caution": "The crystal's structure or ground state is in some doubt; see the notes after the results.", "values": {"mean_charges_e": {"Eu": 1.6, "Zn": 0.94, "Ge": 1.37, "S": -0.98}, "charges_of_unlike_sites_e": {"Eu1": 1.65, "Eu2": 1.57, "Eu3": 1.6, "S1": -1.11, "S2": -0.88, "S3": -0.97, "S4": -0.96}, "mean_basin_volumes_Å3": {"Eu": 20.5, "Zn": 12.9, "Ge": 12.9, "S": 28.1}}, "structure": {"origin_choice": 2, "cell": {"a": 12.191, "b": 20.428, "c": 20.531}, "sites": [["Eu", "8a", 0.125, 0.125, 0.125], ["Eu", "8b", 0.125, 0.125, 0.625], ["Eu", "16g", 0.125, 0.125, 0.3695], ["Zn", "32h", 0.0873, 0.2958, 0.2467], ["Ge", "32h", 0.1304, 0.2598, 0.7526], ["S", "32h", 0.0086, -0.0012, 0.9115], ["S", "32h", 0.0053, 0.2505, 0.6684], ["S", "32h", 0.0094, 0.344, 0.4998], ["S", "32h", 0.0176, 0.0795, 0.751]], "relaxed_in": "r²SCAN", "starting_structure": "a measured one from the Crystallography Open Database"}, "ground_state": {"method": "r²SCAN", "program": "our DFT code", "energy_above_hull_meV_per_atom": 46, "magnetic_order": "ferrimagnetic", "kind_of_order_is_decided_in_this_method": false}, "notes_on_the_results": {"notes": ["The remaining notes are on the crystal's structure and ground state.", "The magnetic order is undecided, since the lowest states are too close to rank with confidence.", "r²SCAN puts europium's filled 4f states too high, which often closes a gap, and then makes its magnetic order unreliable. In that functional the crystal's electrons nearly fill whole bands, so the real one may well be a semiconductor."]}, "run_times": {"this_property": ["Our DFT code, r²SCAN single point with Bader charges (56 atoms, 72 k-points, spin-polarised): 30 min on 16 vCPUs (Intel Xeon)."]}}